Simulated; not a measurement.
{"formula": "CuI", "space_group": "F-43m", "property": "the elastic constants, and the bulk, shear and Young's moduli, in a hybrid", "method": {"name": "small strains in a hybrid, starting from the crystal as relaxed in r²SCANh", "program": "dft", "run_in": "r²SCANh", "as_run": ["The DFT code strained the relaxed crystal in r²SCANh. Its stresses are corrected for a coarse k-mesh by runs of r²SCAN."], "in_general": "The crystal is strained slightly along each independent direction, in the hybrid that relaxed it and its own magnetic order. Each cell's atoms are relaxed on a coarse k-mesh, and r²SCAN's change of stress on a fine one corrects for that, except in a magnetic or correlated insulator, or where a strain nearly closes r²SCAN's gap. The moduli are Hill's means at 0 K. The DFT code relaxes the crystal and each strained cell's atoms, and gives the stresses. Our own scripts combine them and fit the constants."}, "notes": ["The DFT code strained the relaxed crystal in r²SCANh. Its stresses are corrected for a coarse k-mesh by runs of r²SCAN."], "values": {"bulk_modulus_in_GPa": 42, "shear_modulus_in_GPa": 15, "Young's_modulus_in_GPa": 41}, "structure": {"cell": {"a": 6.04}, "sites": [["Cu", "4a", 0, 0, 0], ["I", "4c", 0.25, 0.25, 0.25]], "relaxed_in": "r²SCANh", "starting_structure": "a measured one from the Crystallography Open Database"}, "notes_on_the_results": {"notes": ["Elastic constants in GPa (atoms relaxed under strains of about 1%): C₁₁ = 53.8, C₁₂ = 36.0, C₄₄ = 22.2.", "A polycrystal, by Hill's mean: bulk modulus 41.9 GPa, shear modulus 15.4 GPa, Young's modulus 41.2 GPa, Poisson's ratio 0.34.", "Held at the hybrid's lattice and not its own, and with its atoms relaxed, r²SCAN gives a bulk modulus of 41.9 GPa and a shear modulus of 15.8 GPa."]}, "run_times": {"this_calculation": ["r²SCAN relaxation in a fixed cell for the elastic constants, 3 runs (2 atoms, 7×7×7 k-mesh): from 5 s (1 step) to 17 s (3 steps) on 4 vCPUs (AMD EPYC), summing to 38 s.", "r²SCANh relaxation in a fixed cell for the elastic constants, 2 runs (2 atoms, 5×5×5 k-mesh, 1 step): 19 s each on 16 vCPUs (AMD EPYC).", "r²SCAN single point for the elastic constants, 4 runs (2 atoms): from 2 s (5×5×5 k-mesh) to 3 s (7×7×7 k-mesh) on 4 vCPUs (AMD EPYC), summing to 10 s.", "Together these used 13 vCPU-minutes."]}}